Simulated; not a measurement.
{"formula": "LuMnO3", "space_group": "P6_3cm", "property": "the elastic constants, and the bulk, shear and Young's moduli", "method": {"name": "small strains, starting from the crystal as relaxed in PBE+U (U = 3.9 eV on Mn)", "program": "our DFT code", "run_in": "PBE+U", "as_run": ["Our DFT code strained the relaxed crystal, in PBE+U."], "in_general": "The cell is strained slightly along each independent direction, its atoms are relaxed, and the elastic constants are read from the stresses, in the ground state's own method and magnetic order. The moduli are Hill's means for a dense polycrystal at 0 K. They say how a perfect crystal gives at first, and nothing of when it yields or breaks. Our DFT code, VASP or ABINIT gives the forces and stresses, and our own scripts fit the constants to them. Outside our DFT code they also relax the atoms, and they correct VASP's stress for its cutoff."}, "notes": ["Our DFT code strained the relaxed crystal, in PBE+U."], "structure": {"cell": {"a": 6.113, "c": 11.477}, "sites": [["Lu", "2a", 0, 0, 0], ["Lu", "4b", "1/3", "2/3", 0.0452], ["Mn", "6c", 0.3335, 0, 0.2755], ["O", "2a", 0, 0, 0.3026], ["O", "4b", "1/3", "2/3", 0.2523], ["O", "6c", 0.305, 0, 0.1102], ["O", "6c", 0.3616, 0, 0.4403]], "relaxed_in": "PBE+U (U = 3.9 eV on Mn)", "starting_structure": "a measured one from the Crystallography Open Database"}, "values": {"bulk_modulus_in_GPa": 153, "shear_modulus_in_GPa": 72, "Young's_modulus_in_GPa": 187}, "notes_on_the_results": {"notes": ["Elastic constants in GPa (atoms relaxed under strains of about 1%, x along a and y in the plane of a and b, averaged over magnetic domains): C₁₁ = 212, C₁₂ = 106, C₁₃ = 112, C₃₃ = 311, C₄₄ = 93.3.", "A polycrystal, by Hill's mean: bulk modulus 153 GPa, shear modulus 72.4 GPa, Young's modulus 187 GPa, Poisson's ratio 0.30."], "on_the_method": {"caveats": ["Its ground state is ferrimagnetic by opposed spins, unequal in size or number, on sites that are all alike in the starting structure."]}}, "run_times": {"this_calculation": ["Our DFT code, PBE+U relaxation in a fixed cell for the elastic constants, 7 runs (30 atoms, 48 k-points, spin-polarised): from 21 s (1 step) to 1.9 min (5 steps) on 16 vCPUs, summing to 8.1 min."]}}